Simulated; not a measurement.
{"formula": "GaIBr", "space_group": "P1", "property": "orbital make-up of the electronic states", "method": {"name": "r²SCAN+rVV10, with Löwdin's projections of the states", "program": "our DFT code", "known_error": "In our tests on 61 crystals, our DFT code and VASP agreed within 0.05 eV on a centre and 1 point on a share nine times in ten, but another choice of orbitals often changes a share by 10 to 60% of itself, and typically moves a centre by 0.1 eV, or by 0.3 for an early metal's d and 0.7 for a metal's p."}, "notes": ["Our DFT code projects the states on free atoms' orbitals, made orthogonal by Löwdin's method, and our own script averages over energy, so counts and shares are approximate.", "A shell's centre is the mean energy of the middle 80% of its filled states, over all its element's atoms, and its marks are the means around their 10% and 90% points. Its count includes its share of the bonds, so a formally empty shell has one too.", "Energies are from the valence-band top, and states are counted down to −17 eV. A shell may have gaps between its marks, so its centre is a mean and needn't be a level. Weight in a distant band can pull a mark far out, and the centre too.", "The shares of the highest filled and the lowest empty state are means over any states that are degenerate with them. Those within 0.3 eV can differ, since a flatter band nearby can outweigh that state.", "The rest of the states lies in shells that aren't named, such as most elements' outer s, or in no orbital, as between the atoms.", "These states are calculated without spin–orbit coupling, which would split Br 4p and I 5p.", "The remaining notes are on the crystal's structure and ground state.", "The gap of a halide in r²SCAN+rVV10 is typically 25 to 35% too narrow, by our tests.", "With spin–orbit coupling a gap in r²SCAN+rVV10 is usually too narrow, so it needn't be nearer the real one than the gap without."], "structure": {"cell": {"a": 5.282, "b": 6.472, "c": 6.657, "alpha": 78.8, "beta": 82.23, "gamma": 81.75}, "sites": [["Ga", "1a", 0, 0, 0], ["Ga", "1a", 0.3292, 0.1392, 0.1371], ["I", "1a", 0.1318, 0.7414, 0.7568], ["I", "1a", 0.6687, 0.8226, 0.2992], ["Br", "1a", 0.2259, 0.3653, 0.3736], ["Br", "1a", 0.6635, 0.2804, 0.8594]], "relaxed_in": "r²SCAN+rVV10", "starting_structure": "a calculated one from the Open Quantum Materials Database"}, "values": {"filled_shells": {"Ga 4s": {"electrons_per_atom": 1.1, "centre_eV": -6.15, "lower_mark_eV": -11.6, "upper_mark_eV": -2.3}, "Ga 4p": {"electrons_per_atom": 1.7, "centre_eV": null, "lower_mark_eV": null, "upper_mark_eV": -1.0}, "I 5p": {"electrons_per_atom": 5.1, "centre_eV": -1.58, "lower_mark_eV": -4.0, "upper_mark_eV": -0.4}, "Br 4p": {"electrons_per_atom": 5.3, "centre_eV": -2.3, "lower_mark_eV": -4.6, "upper_mark_eV": -0.9}}, "shares_within_0.3_eV_of_the_valence_band_top_percent": {"I 5p": 65, "Br 4p": 19, "Ga 4p": 8, "Ga 4s": 6, "the rest": 2}, "shares_within_0.3_eV_of_the_conduction_band_bottom_percent": {"Ga 4s": 47, "I 5p": 22, "Br 4p": 16, "Ga 4p": 6, "the rest": 8}, "shares_of_the_highest_filled_state_percent": {"I 5p": 55, "Br 4p": 26, "Ga 4p": 11, "Ga 4s": 6, "the rest": 2}, "shares_of_the_lowest_empty_state_percent": {"Ga 4s": 49, "I 5p": 22, "Br 4p": 16, "Ga 4p": 5, "the rest": 9}}, "ground_state": {"method": "r²SCAN+rVV10", "program": "our DFT code", "energy_above_hull_meV_per_atom": 10, "magnetic_order": "none"}, "notes_on_the_results": {"notes": ["Part of Ga 4p lies far down, among the s bands, which pull its lower mark down to −13.6 eV, and can pull its centre too, which comes out at −4.50 eV, so neither is given as a value."]}, "run_times": {"this_property": ["Our DFT code, r²SCAN+rVV10 single point with density of states (6 atoms, 80 k-points, 891-point k-mesh for the density of states): 77 s on 16 vCPUs (Intel Xeon)."]}}